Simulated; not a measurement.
{"formula": "Zr2TiSe4", "space_group": "C2/m", "property": "electric field gradients and quadrupole couplings", "method": {"name": "r²SCAN", "program": "dft", "known_error": "In our tests on 74 crystals, none a known magnet or with a U, 83 quadrupole couplings lay typically 10% from the measured ones, but small ones can be far off, and in four salts with nearly degenerate d orbitals Fe's Mössbauer splittings were mostly 1.6 to 3 times too large."}, "notes": ["The gradients are for atoms at rest. Vzz is the tensor's principal value of largest size. A coupling is the size of eQVzz/h, for the isotope's tabulated quadrupole moment Q (Stone, IAEA, INDC(NDS)-0833, 2021). A site's number counts its element's sites in the structure's order.", "The gradients are those of the magnetic state, whose order, uneven filling of the orbitals or slight distortion can give a site a gradient or an asymmetry that the structure's symmetry forbids. Where it makes a site's atoms differ, the largest is given. An NQR line leaves out the hyperfine field of that order, which would split it.", "The remaining notes are on the crystal's structure and ground state.", "Without a U, r²SCAN can turn an insulating sulfide or selenide with moments into a metal, as r²SCAN did GaV₄S₈ in our tests, though most such metals had no gap in HSE06 either.", "r²SCAN can give a metal moments that are too large, or that the real one lacks, and can choose the wrong order."], "caution": "Some of these results are doubtful; see the notes after them.", "values": {"sites": {"Zr": {"Vzz_1e21_V_per_m2": -5.4, "asymmetry": 0.15, "isotope": "91Zr", "quadrupole_coupling_size_MHz": 23.0, "highest_NQR_line_MHz": 6.86}, "Ti": {"Vzz_1e21_V_per_m2": -4.95, "asymmetry": 0.83, "Vzz_axis": "at 18° to its shortest bond (to Se)", "isotope": "49Ti", "quadrupole_coupling_size_MHz": 29.5, "highest_NQR_line_MHz": 5.86}, "Se1": {"Vzz_1e21_V_per_m2": -3.38, "asymmetry": 0.3}, "Se2": {"Vzz_1e21_V_per_m2": -4.64, "asymmetry": 0.3}}}, "structure": {"cell": {"a": 14.251, "b": 3.711, "c": 6.543, "beta": 116.89}, "sites": [["Zr", "4i", 0.2537, 0, 0.2749], ["Ti", "2a", 0, 0, 0], ["Se", "4i", 0.1141, 0, 0.4454], ["Se", "4i", 0.3762, 0, 0.0401]], "relaxed_in": "r²SCAN", "starting_structure": "a calculated one from the Alexandria database"}, "ground_state": {"method": "r²SCAN", "program": "dft", "energy_above_hull_meV_per_atom": 21, "magnetic_order": "antiferromagnetic", "kind_of_order_is_decided_in_this_method": false}, "notes_on_the_results": {"notes": ["At Zr, Se1 and Se2, a coarser mesh of k-points may change the gradient by up to a quarter, or by 0.04 × 10²¹ V/m² where it is small.", "Where the asymmetry is near 1, Vzz's sign and axis say little.", "The remaining notes are on the crystal's structure and ground state.", "The magnetic order is undecided, since the lowest states are too close to rank with confidence."]}, "run_times": {"this_property": ["r²SCAN single point with electric field gradients, 2 runs (14 atoms, spin-polarised): 85 s (336 k-points) and 3.0 min (720 k-points) on 16 vCPUs (AMD EPYC)."]}}